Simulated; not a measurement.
{"formula": "K2SnS4", "space_group": "C2/m", "property": "refractive index and optical absorption", "method": {"name": "r²SCAN+rVV10 by independent particles, moved to HSE06's gap, without excitons, local fields, phonons or spin–orbit coupling", "program": "dft", "known_error": "In our tests on 54 crystals with direct gaps over 1.2 eV, it missed the refractive index measured below the gap by 3% on average, while Abbe numbers were about a quarter too high, and absorption near the edge was often only half the measured."}, "notes": ["Local fields, which are strong in a molecule or a molecular ion, would lower the index most along its bonds, and can halve the birefringence.", "The onsets share the error of HSE06's gap. In our tests on 150 semiconductors to which it gave 1 to 4 eV, HSE06 missed the measured gap by 0.3 eV on average, and was up to about 1 eV too narrow in ionic ones.", "Coordinates of k are in the reciprocal axes of the conventional cell.", "The remaining notes are on the crystal's structure and ground state.", "The gap in r²SCAN+rVV10 is typically 20 to 30% too narrow, by our tests."], "structure": {"cell": {"a": 14.456, "b": 7.167, "c": 9.325, "beta": 123.24}, "sites": [["K", "4i", 0.0843, 0, 0.3473], ["K", "4i", 0.3485, 0, 0.206], ["Sn", "4i", 0.3307, 0, 0.7738], ["S", "4i", 0.1615, 0, 0.7487], ["S", "4i", 0.369, 0, 0.5626], ["S", "8j", 0.08, 0.2362, 0.0259]], "relaxed_in": "r²SCAN+rVV10", "starting_structure": "a guess, made by putting other elements into a known structure and scaling its cell"}, "values": {"refractive_index_at_long_wavelengths": 2.06, "electronic_permittivity": 4.24, "refractive_index_at_589_nm": 2.16, "refractive_index_at_589_nm_by_polarisation": {"along b": 2.07, "nearly perpendicular to the ab plane": 2.1, "at 5° from a": 2.31}, "birefringence_at_long_wavelengths": 0.233, "birefringence_at_589_nm": 0.242, "abbe_number": 12, "onset_of_direct_absorption_at_1_per_μm_eV": 2.88, "onset_above_band_gap_eV": 0.14, "onset_of_direct_absorption_at_10_per_μm_eV": 3.8, "direct_absorption_at_589_nm_per_μm": 0, "efficiency_of_an_ideal_solar_cell_0.5_μm_thick_by_direct_absorption_percent": 5.4}, "ground_state": {"method": "r²SCAN+rVV10", "program": "dft", "energy_above_hull_meV_per_atom": 53, "magnetic_order": "none"}, "notes_on_the_results": {"notes": ["Every transition is moved up by 0.66 eV, which makes the least direct gap 2.85 eV, as in HSE06. The band gap in HSE06 is 2.75 eV, and without phonons nothing is absorbed between the two.", "The transition across r²SCAN+rVV10's least direct gap, at a point near k = (0.33, 0, 0), is weak: its Kane energy 2|p|²/m is 0.23 eV, as a mean over polarisations. The first transition at that point whose mean Kane energy is 1 eV or more lies 2.27 eV higher.", "Some polarisation reaches 1 per μm at 2.85 eV, and at 3.64 eV all of them do, a spread of 0.79 eV. The first polarisation lies along b and the last at 7° from a, 90° apart.", "Up to 10 eV, the mean ε₂, smoothed by 0.1 eV, has peaks of 3.7 at 4.5 eV, 6.8 at 6.1 eV, 6.7 at 7.9 eV and 6.5 at 8.6 eV.", "Sunlight (AM1.5G) offers 3.6 mA/cm² above the band gap of 2.75 eV, of which a film 500 nm thick on a mirror, with no reflection at its front, absorbs 2.4 by direct transitions. With only the radiative loss of a perfect absorber with that gap, a film's efficiency would be 5.4%."]}, "run_times": {"this_property": ["HSE06 single point with band energies (14 atoms, 30 k-points, bands at 6 k-points): 12 s on 16 vCPUs (AMD EPYC).", "r²SCAN+rVV10 single point with independent-particle optics (14 atoms, 45 k-points, 128 bands, k·p interpolation between the k-points): 35 s on 4 vCPUs (AMD EPYC).", "r²SCAN+rVV10 single point with independent-particle optics (14 atoms, 45 k-points, 1 k-point for the optics, 27 empty bands): 24 s on 4 vCPUs (AMD EPYC).", "Together these used 7.1 vCPU-minutes."]}}